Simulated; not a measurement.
{"formula": "CrCoRuAl", "space_group": "F-43m", "property": "Mössbauer parameters", "of": {"nucleus": "99Ru"}, "method": {"name": "r²SCAN", "program": "dft", "known_error": "In our tests its isomer shifts missed 11 measured ones by 0.06 mm/s on average, of a range of 1.9."}, "notes": ["The parameters are for atoms at rest. Velocities are for the γ ray of 89.4 keV. The coupling is eQVzz, for the excited level's tabulated quadrupole moment Q of +231 mb (Stone, IAEA, INDC(NDS)-0833, 2021).", "The hyperfine field rests on the calculated magnetic order, leaves out its orbital and dipolar parts, which can be as large, and isn't given as a value. In our tests on two oxides, with parallel spins, it was 0.9 and 2.9 times the measured one.", "The isomer shift is against Ru metal, from the density at the nucleus by a straight line that is fitted to the measured shifts of 11 sites. Four of those are complex ions, which we calculated in salts of our own choice. We haven't compared this nucleus's calculated couplings with measured ones.", "The gradients are those of the magnetic state, whose order, uneven filling of the orbitals or slight distortion can give a site a gradient or an asymmetry that the structure's symmetry forbids.", "The remaining notes are on the crystal's structure and ground state.", "r²SCAN puts the magnetic metals Cr, Fe and Co too low in energy beside many of their compounds, so one that has been made can seem unstable, most of all where that element is among its competing phases.", "r²SCAN can choose the wrong magnetic order, or give one to a crystal that really has none."], "caution": "The crystal's structure or ground state is in some doubt; see the notes after the results.", "values": {"sites": {"Ru": {"isomer_shift_mm_per_s": -0.07, "quadrupole_coupling_mm_per_s": -0.06, "Vzz_1e21_V_per_m2": -0.81, "asymmetry": 0, "Vzz_axis": "along ⟨111⟩ (along its bonds to Al and Cr)", "contact_hyperfine_field_T": null}}}, "structure": {"cell": {"a": 5.839}, "sites": [["Cr", "4a", 0, 0, 0], ["Co", "4c", 0.25, 0.25, 0.25], ["Ru", "4d", 0.75, 0.75, 0.75], ["Al", "4b", 0.5, 0.5, 0.5]], "relaxed_in": "r²SCAN", "starting_structure": "a calculated one from the Open Quantum Materials Database"}, "ground_state": {"method": "r²SCAN", "program": "dft", "energy_above_hull_meV_per_atom": 63, "magnetic_order": "antiferromagnetic"}, "notes_on_the_results": {"notes": ["At Ru the calculation gives a contact hyperfine field of size 1.3 T.", "By Löwdin's projections, Ru's d orbitals hold 7.52 electrons, and dxy + dx²−y² − (dxz + dyz)/2 − dz² is −0.01, with z along the axis of Vzz. These counts move charge from anions to cations, so they compare only between sites with like neighbours, and to about 0.03 electron. A positive imbalance makes Vzz more positive, but uneven p orbitals, which aren't counted, often outweigh it.", "The structure's symmetry would allow no gradient at Ru, but the magnetic order, or a distortion too slight to be shown, breaks that symmetry.", "The remaining notes are on the crystal's structure and ground state.", "In its magnetic order, a distortion shifts atoms by up to 0.02 Å, which is averaged out in the structure that is given.", "Calculated moments can open a gap as narrow as this crystal's in one that is really a metal, as r²SCAN's do in TaSe₂, though a real gap may also be wider."]}, "run_times": {"this_property": ["r²SCAN single point with electric field gradients (8 atoms, 392 k-points, spin-polarised): 60 s on 4 vCPUs (AMD EPYC).", "r²SCAN single point (8 atoms, 392 k-points, spin-polarised): 37 s on 4 vCPUs (AMD EPYC).", "Together these used 6.5 vCPU-minutes."]}}